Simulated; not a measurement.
{"series": "A free film of a compound in the phase antipolar orthorhombic (Pbca) with (001) faces, 2 layers of cations thick, at its crystal's own lattice, bare", "what_changes": "the compound", "about": "These values are gathered from the members' own records, and the series may have further members that aren't given here. A pair of members is compared in the methods that have both. The methods disagree on it if two put it in opposite orders, each by more than any stated margin, and it's otherwise too close to tell if one is within that margin. Signs are counted likewise. A percentage is null where the mean size is within the margin. Agreement between methods doesn't show that they're right.", "quantities": [{"quantity": "the film's energy over the compound's usual crystal, in meV per cation", "methods_and_checks": ["Single points, in VASP unless another code is named, on r²SCAN+rVV10 structures that the learned potential PET-MAD searched, at 0 K with static nuclei. One-shot HSE06 is HSE06's energy and levels on r²SCAN+rVV10's orbitals, without self-consistency. r²SCAN+rVV10's bare surface energies, as means over Wulff shapes, against 17 measured on oxides, nearly all by calorimetry on powders: 28% off on average (our mark is 25%), and 7 are too large in size; the changes between them are 79% off (mark 50%), and 37 of 49 go the right way. This missed our marks. The measurements disagree too: monoclinic ZrO2 has 3.45 J/m² by its heat of solution (Radha et al., 2009), and 1.93 by that of adsorbing water (Drazin and Castro, 2015). r²SCAN+rVV10's shifts of the outer atoms, against 18 from diffraction on TiO2, Al2O3, MgO and ZnO: 64% off on average (our mark is 40%), and 12 are too large in size; 16 of 18 have the right sign. This missed our marks. A search with twice the effort, from another seed, found a lower form, by over 0.02 J/m², in 0 of 40 bare films that keep their phase. The largest gain was 0.00 J/m², or 0% of their mean surface energy. The records give the forms so found, but a film with no such start may have missed as much."], "members": [{"member": "HfO2", "note": "It has left its phase, as it was cut.", "r²SCAN+rVV10": 1317.3, "r²SCAN": 1111.4, "PBEsol": 1048.3, "LDA": 1278.0, "one-shot HSE06": 959.0, "HSE06": 956.0}, {"member": "ZrO2", "note": "It has left its phase, as it was cut.", "r²SCAN+rVV10": 1221.6, "r²SCAN": 1029.2, "PBEsol": 973.4, "LDA": 1209.1, "one-shot HSE06": 897.1, "HSE06": 898.7}, {"member": "Hf0.5Zr0.5O2", "note": "It has left its phase, as it was cut.", "r²SCAN+rVV10": 1282.9, "r²SCAN": 1083.6, "PBEsol": 1022.3, "LDA": 1254.5, "one-shot HSE06": 938.8, "HSE06": 938.0}], "agreement": {"margin": 3.0, "all methods": {"on_each_member's_sign": {"agree": 3, "disagree": 0}, "on_each_pair's_order": {"agree": 3, "disagree": 0}}, "r²SCAN against r²SCAN+rVV10": {"on_each_member's_sign": {"agree": 3, "disagree": 0}, "on_each_pair's_order": {"agree": 3, "disagree": 0}, "mean_difference": -199.0, "mean_absolute_difference_as_percent_of_the_mean_size": 15.6, "mean_absolute_difference_in_changes_between_members_as_percent_of_their_mean_size": 14.1}, "PBEsol against r²SCAN+rVV10": {"on_each_member's_sign": {"agree": 3, "disagree": 0}, "on_each_pair's_order": {"agree": 3, "disagree": 0}, "mean_difference": -259.0, "mean_absolute_difference_as_percent_of_the_mean_size": 20.4, "mean_absolute_difference_in_changes_between_members_as_percent_of_their_mean_size": 21.7}, "LDA against r²SCAN+rVV10": {"on_each_member's_sign": {"agree": 3, "disagree": 0}, "on_each_pair's_order": {"agree": 3, "disagree": 0}, "mean_difference": -26.7, "mean_absolute_difference_as_percent_of_the_mean_size": 2.1, "mean_absolute_difference_in_changes_between_members_as_percent_of_their_mean_size": 28.0}, "one-shot HSE06 against r²SCAN+rVV10": {"on_each_member's_sign": {"agree": 3, "disagree": 0}, "on_each_pair's_order": {"agree": 3, "disagree": 0}, "mean_difference": -342.0, "mean_absolute_difference_as_percent_of_the_mean_size": 26.9, "mean_absolute_difference_in_changes_between_members_as_percent_of_their_mean_size": 35.3}, "HSE06 against r²SCAN+rVV10": {"on_each_member's_sign": {"agree": 3, "disagree": 0}, "on_each_pair's_order": {"agree": 3, "disagree": 0}, "mean_difference": -343.0, "mean_absolute_difference_as_percent_of_the_mean_size": 26.9, "mean_absolute_difference_in_changes_between_members_as_percent_of_their_mean_size": 40.1}}}, {"quantity": "the film's gap, in eV", "methods_and_checks": ["Single points, in VASP unless another code is named, on r²SCAN+rVV10 structures that the learned potential PET-MAD searched, at 0 K with static nuclei. One-shot HSE06 is HSE06's energy and levels on r²SCAN+rVV10's orbitals, without self-consistency. The crystals' ionisation energies in HSE06, one-shot or self-consistent, against 9 from photoemission on oxides and GaN: 7% off on average (our mark is 10%), and 3 are too large in size; the changes between them are 71% off (mark 50%), and 24 of 27 go the right way. This missed our marks. A search with twice the effort, from another seed, found a lower form, by over 0.02 J/m², in 0 of 40 bare films that keep their phase. The largest gain was 0.00 J/m², or 0% of their mean surface energy. The records give the forms so found, but a film with no such start may have missed as much. One-shot gaps are wider than self-consistent ones by 10% in TiO2, 32% in CeO2, and within 5% of them in our other compounds that had both."], "members": [{"member": "HfO2", "note": "It has left its phase, as it was cut.", "r²SCAN+rVV10": 5.45, "one-shot HSE06": 6.55, "HSE06": 6.45}, {"member": "ZrO2", "note": "It has left its phase, as it was cut.", "r²SCAN+rVV10": 4.98, "one-shot HSE06": 6.18, "HSE06": 6.08}, {"member": "Hf0.5Zr0.5O2", "note": "It has left its phase, as it was cut.", "r²SCAN+rVV10": 5.13, "one-shot HSE06": 6.33, "HSE06": 6.23}], "agreement": {"margin": 0.05, "all methods": {"on_each_member's_sign": {"agree": 3, "disagree": 0}, "on_each_pair's_order": {"agree": 3, "disagree": 0}}, "one-shot HSE06 against r²SCAN+rVV10": {"on_each_member's_sign": {"agree": 3, "disagree": 0}, "on_each_pair's_order": {"agree": 3, "disagree": 0}, "mean_difference": 1.17, "mean_absolute_difference_as_percent_of_the_mean_size": 22.5, "mean_absolute_difference_in_changes_between_members_as_percent_of_their_mean_size": 21.3}, "HSE06 against r²SCAN+rVV10": {"on_each_member's_sign": {"agree": 3, "disagree": 0}, "on_each_pair's_order": {"agree": 3, "disagree": 0}, "mean_difference": 1.07, "mean_absolute_difference_as_percent_of_the_mean_size": 20.6, "mean_absolute_difference_in_changes_between_members_as_percent_of_their_mean_size": 21.3}}}]}